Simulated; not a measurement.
{"formula": "Bi3InO6", "space_group": "R-3", "property": "point defect", "of": {"defect": "Bi on In's site", "site": ["In", "3b", 0, 0, 0.5]}, "method": {"name": "r²SCAN supercell at one k-point, searched from several starting structures in PBEsol, corrected for its size, and set against HSE06's band edges", "program": "VASP 6.6.1, with our DFT code for the band edges and the permittivity, and pydefect 0.10.1 for the correction", "known_error": "This sort of defect wasn't checked systematically, but donors' levels deeper than 0.1 eV were 0.4 eV from measured ones on average, and anion vacancies' 0.6 eV; formation energies were 0.5 eV off for Schottky and Frenkel pairs, nearly all in halides, and a like calculation of neutral oxygen vacancies was 0.8 eV off."}, "notes": ["Charges from +2 to 0 were calculated, in a supercell of 60 atoms whose images lie 10.3 Å apart. There, at one mean-value k-point, away from Γ, VASP relaxed twelve defect structures with PBEsol, and then, with r²SCAN, the best at each charge that the defect held. A relaxation stops, often at its first step in the second functional, once it is predicted to gain under 4 meV more in the first or 8 meV in the second, and that gain is counted. One that runs out of steps may have up to 50 meV left. The size correction (after Kumagai and Oba) uses a static permittivity of 15 to 28 by axis. Of two sites it is on the one that is lowest at a charge of +2, by 0.05 eV in PBEsol. Its other charges were started only there, and on another site its levels may differ.", "Only the nearest neighbours are listed, so longer bonds may be left out. In such a compound of Bi, HSE06's gap may be too wide as well as too narrow, and the levels' depths err with it. The edges' error also passes into the formation energies of charged states, and of those with a shallow or localised carrier.", "The remaining notes are on the crystal's structure and ground state.", "With spin–orbit coupling a gap in r²SCAN is usually too narrow, so it needn't be nearer the real one than the gap without."], "caution": "Some of these results are doubtful; see the notes after them.", "structure": {"cell": {"a": 10.327, "c": 10.749}, "sites": [["Bi", "18f", 0.05, 0.2571, 0.2031], ["In", "3a", 0, 0, 0], ["In", "3b", 0, 0, 0.5], ["O", "18f", 0.0202, 0.1725, 0.8715], ["O", "18f", 0.0562, 0.2017, 0.3936]], "relaxed_in": "r²SCAN", "starting_structure": "a calculated one from the Alexandria database"}, "values": {"host_band_gap_eV": 3.38, "stable_charges": [0], "further_charges_may_be_stable": true, "transition_levels": [], "formation_energy_with_fermi_level_at_valence_band_top_eV": {"0": 0.07}, "formation_energy_with_fermi_level_in_mid_gap_eV": 0.07, "growth_for_these_energies": {"favours_the_defect": "most", "chemical_potentials_from_elements_at_0_K_eV": {"Bi": 0.0, "In": -1.42}, "in_equilibrium_with": ["the phases into which the crystal would decompose, in its place", "solid Bi₂O₃ from the Materials Project", "solid In₂O₃ from the Materials Project"]}}, "ground_state": {"method": "r²SCAN", "program": "our DFT code", "energy_above_hull_meV_per_atom": 59, "magnetic_order": "none"}, "notes_on_the_results": {"notes": ["Aligned by the mean electrostatic potential, HSE06's valence-band top lies 0.45 eV below r²SCAN's, and its conduction-band bottom 0.21 eV above r²SCAN's, whose gap is 2.72 eV with the supercell's settings. These values leave out spin–orbit coupling, which narrows the ground state's gap by 0.23 eV. Unless it is said below, a deep level stays put while those edges move, so its depth changes by that edge's shift.", "At a charge of +2, it has 6 O at 2.14 Å, where In had 6 O at 2.19 Å. At a charge of 0, it has 6 O at 2.35 Å, where In had 6 O at 2.19 Å.", "These energies put the crystal 59 meV per atom above its competing phases of other formulas, so it is taken as level with them, which narrows the chemical potentials' range or fixes them.", "The following capture's numbers are only for information, and aren't settled, since the energy of one of its two charges isn't. At a charge of +2 the defect can capture an electron from the conduction-band bottom, which frees 2.26 eV. The atoms then move, by 2.9 amu^½ Å in mass-weighted distance, and give 0.88 eV to phonons, so the emission peaks at 1.38 eV. Of that relaxation, 0.23 eV is the correction for the cell's size, mostly for the ions' polarisation beyond it. The motion and its forces are only those within the cell. By the forces that set off that motion, the phonons' mean energy is 65 meV, and so the Huang–Rhys factor is 14. That makes the band 0.56 eV wide at half its height in the cold, and 0.61 eV at 300 K. The two states' parabolas cross 0.54 eV up, which is the classical barrier to capture without light. Any error in HSE06's gap passes into these energies. This capture is at the level (+2/+1), 1.12 eV above the valence-band top and 2.26 eV below the conduction-band bottom. That isn't among the levels above, since the state at a charge of +1 misses being stable by 0.18 eV where it comes nearest. In that state, with one unpaired electron and 85% of the atoms' spin on one Bi and six O, it has 6 O at 2.25 Å, where In had 6 O at 2.19 Å.", "No run was made at a negative charge, since the search stops where PBEsol shows no level of the defect's own for more electrons, so such a state isn't ruled out.", "At a charge of +2, but for the move of the valence-band top to HSE06's, holes are bound hardly more deeply than in the perfect crystal, if at all, and may lie on the host. So that charge isn't counted. Whether a charge more positive than 0 is stable isn't known, since that turns on an energy that this method can't give.", "These numbers aren't settled, and are only for information. With the Fermi level at the valence-band top, the formation energy came out at −1.81 eV at a charge of +2 and −0.69 eV at +1. Counted from the valence-band top, the runs put the level (+2/0) at 0.94 eV.", "O₂ is taken as no richer than at 1000 K and 1 bar, and all else is at 0 K. No growth is in equilibrium with so unstable a crystal. Its own atoms' chemical potentials are on average 0.06 eV higher than those that are used, and one element's may be many times that, which would shift the formation energies, but not the levels.", "The remaining notes are on the crystal's structure and ground state.", "Without spin–orbit coupling, a wide gap in r²SCAN of an oxide of Bi is typically within about 10% of the measured edge of absorption."]}, "run_times": {"this_property": ["Our DFT code, r²SCAN single point (20 atoms, 54 k-points): 14 s on 4 vCPUs (Intel Xeon Platinum 8488C).", "Our DFT code, HSE06 single point with band energies (20 atoms, 54 k-points, bands at 3 k-points): 2.9 min on 16 vCPUs (AMD EPYC).", "Our DFT code, r²SCAN single point with band energies (20 atoms, 81 k-points, bands at 4 k-points): 11 s on 4 vCPUs (Intel Xeon 6975P-C).", "Our DFT code, r²SCAN DFPT Γ-point phonons, permittivity and Born charges with their ground state (20 atoms, 54 k-points, further k-points of its own for the field's response): 74 s on 16 vCPUs (AMD EPYC).", "pydefect, finite-size charge corrections, 11 runs: 2 to 3 s each on 4 vCPUs (Intel Xeon), summing to 23 s.", "Its runs, timed or not, include those on the perfect crystal, and any on an element, but not those behind its hull of competing phases."]}}